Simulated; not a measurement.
{"formula": "LaNi4Sn12", "space_group": "Im-3", "property": "relaxed structure and formation energy", "method": {"name": "r²SCAN", "program": "dft", "known_error": "On alloys and other crystals with few anions or none in our tests, it missed measured formation enthalpies by 0.05 eV per atom and volumes by 1.5% on average. Its competing phases and elements may have used any of our builds. Put on one zero, their energies agreed within 0.13 meV per atom in nine of ten, but about one magnetic run in fifty ended in another state."}, "notes": ["A learned potential took the relaxation's first steps, and DFT finished it. No distortion of lower symmetry was looked for, except any that an order of spins or orbitals brings, so the crystal may be unstable against one.", "The values with spin–orbit coupling rest on a further run, with no atom moved. All the others leave it out.", "The hull is built from a list of measured and predicted phases of these elements, in the same method. Most of those were relaxed by a learned potential and then loosely by DFT, which in a few left the potential's cell as it was.", "In our tests the cohesive energies of 22 transition metals missed by 0.4 eV per atom on average, and a compound carries its elements' errors in proportion.", "The states at the Fermi level are averaged over about 0.1 eV.", "The formation energy is relative to double hcp La, ferromagnetic fcc Ni and grey Sn.", "Our list of phases has no other structure of this formula, so none was compared.", "r²SCAN puts grey tin, the reference for Sn, about 0.1 eV per atom too far below white tin, the metal (against the real difference in Mehl et al., arXiv:2010.07168). So a metal's formation energy can be about 0.1 eV too high for each Sn atom, as our fit to measured intermetallics also finds, with a wide scatter. That changes its energy above the hull only where elemental Sn is a competing phase."], "values": {"formation_energy_eV_per_atom": -0.209, "energy_above_hull_meV_per_atom": 38, "cohesive_energy_eV_per_atom": 3.84, "band_gap_eV": 0.0, "states_at_fermi_level_per_eV_per_atom": 0.4, "unenhanced_sommerfeld_coefficient_mJ_per_K2_per_mol_of_atoms": 0.93, "density_g_per_cm3": 7.71, "volume_Å3_per_atom": 22.78, "magnetic_order": "none", "formation_energy_with_spin_orbit_eV_per_atom": -0.208, "band_gap_with_spin_orbit_eV": 0.0, "states_at_fermi_level_with_spin_orbit_per_eV_per_atom": 0.39, "dimensions_of_bonding": 3, "is_polar": false, "nearest_neighbours_Å": {"Ni–Sn": 2.55, "La–Sn": 3.47}, "neighbours": {"La": "12 Sn at 3.47 Å", "Ni": "6 Sn at 2.55 Å [octahedron, angles 83 to 97°]", "Sn": "2 Ni at 2.55 Å (128° apart), 6 Sn (1 at 2.96, 1 at 3.09 and 4 at 3.39 Å) and 1 La at 3.47 Å"}, "shortest_distances_of_other_pairs_Å": {"La–Ni": 3.98}, "lowest_mixture_of_other_formulas": [{"formula": "NiSn", "space_group": "P6_3/mmc", "share_of_atoms": 0.353, "formation_energy_eV_per_atom": -0.21}, {"formula": "Sn", "share_of_atoms": 0.353}, {"formula": "LaNiSn3", "space_group": "Cmmm", "share_of_atoms": 0.294, "formation_energy_eV_per_atom": -0.586, "structure_is_from": "OQMD"}], "energy_above_that_mixture_meV_per_atom": 38}, "structure": {"cell": {"a": 9.184}, "sites": [["La", "2a", 0, 0, 0], ["Ni", "8c", 0.25, 0.25, 0.25], ["Sn", "24g", 0, 0.1682, 0.3388]], "relaxed_in": "r²SCAN", "before_relaxation": {"source": "a calculated one from the Alexandria database", "space_group": "Im-3", "cell": {"a": 9.264}, "sites": [["La", "2a", 0, 0, 0], ["Ni", "8c", 0.25, 0.25, 0.25], ["Sn", "24g", 0, 0.1675, 0.3377]]}}, "notes_on_the_results": {"notes": ["The relaxed crystal is itself among the listed phases, one from Alexandria.", "No lower state came from starting with parallel spins."]}, "run_times": {"relaxation_and_ground_state": ["The learned potential PET-OMat, first guess at the structure, which DFT may not use (17 atoms): 10 s on 4 vCPUs (AMD EPYC).", "r²SCAN single point, 5 runs (17 atoms): from 13 s (5×5×5 k-mesh, light settings) to 25 s (256 k-points) on 4 vCPUs (AMD EPYC), summing to 1.7 min.", "r²SCAN relaxation (17 atoms, 5×5×5 k-mesh, 4 steps): 8 s on 16 vCPUs (AMD EPYC).", "r²SCAN single point with band energies (17 atoms, 5×5×5 k-mesh, bands at 43 k-points): 14 s on 16 vCPUs (AMD EPYC).", "r²SCAN single point with density of states (17 atoms, 4×4×4 k-mesh, 8×8×8 k-mesh for the density of states): 10 s on 16 vCPUs (AMD EPYC).", "r²SCAN+SOC single point with density of states (17 atoms, 4×4×4 k-mesh, 8×8×8 k-mesh for the density of states): 29 s on 16 vCPUs (AMD EPYC).", "Together these used 24 vCPU-minutes."]}}